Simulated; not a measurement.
{"formula": "KBiP2S7", "space_group": "P2_1/c", "property": "surface energy and band edges", "of": {"face": "(1 1 0)", "termination": "S, with S at 0.77 Å beneath it as cut"}, "method": {"name": "r²SCAN+rVV10 on a slab, with HSE06 for the band edges that are marked so", "program": "dft", "known_error": "In our tests on ten faces, ionisation energies were on average 0.4 eV off in HSE06 and 0.8 in r²SCAN, and up to 1.1 and 1.7 too low (MgO), and seven faces' affinities 0.3 and 0.4 eV off on average, and up to 0.9 and 1.2; the surface energy is untested."}, "notes": ["The cut isn't flat, but goes round some atoms.", "The cut breaks 7.1 K–S (3.30 to 3.42 Å) and 2.8 Bi–S (2.90 to 3.04 Å) bonds per nm², for the two new faces together.", "The slab is bare and stoichiometric. A learned potential (PET-OMat) chose its cut and starting positions, from which r²SCAN+rVV10 relaxed it, with its middle held. A reconstruction may have been missed.", "The remaining notes are on the crystal's structure and ground state.", "Without spin–orbit coupling, the gap in r²SCAN+rVV10 of a compound of Pb, Bi or Po can be far wider than the real one, as it is in PbTe and Bi₂Te₃.", "With spin–orbit coupling a gap in r²SCAN+rVV10 is usually too narrow, so it needn't be nearer the real one than the gap without."], "caution": "The crystal's structure or ground state is in some doubt; see the notes after the results.", "structure": {"cell": {"a": 9.507, "b": 12.283, "c": 9.115, "beta": 90.35}, "sites": [["K", "4e", 0.1151, 0.1911, 0.1267], ["Bi", "4e", 0.3426, 0.639, 0.6204], ["P", "4e", 0.2203, 0.6028, 0.9805], ["P", "4e", 0.319, 0.0372, 0.8008], ["S", "4e", 0.1149, 0.7072, 0.1113], ["S", "4e", 0.1218, 0.5532, 0.7943], ["S", "4e", 0.1651, 0.5295, 0.4263], ["S", "4e", 0.2477, 0.0523, 0.5799], ["S", "4e", 0.3469, 0.1955, 0.8509], ["S", "4e", 0.4067, 0.6728, 0.9293], ["S", "4e", 0.4956, 0.5549, 0.3135]], "relaxed_in": "r²SCAN+rVV10", "starting_structure": "a calculated one from the Materials Project", "slab": {"atoms": 132, "thickness_A": 22.6, "surface_cell": {"a": 9.12, "b": 15.53, "gamma": 90.2}}}, "values": {"surface_energy_J_per_m2": 0.26, "ionisation_energy_eV": 6.23, "electron_affinity_eV": 3.57, "ionisation_energy_hse06_eV": 6.61, "electron_affinity_hse06_eV": 3.38, "gap_at_face_eV": 2.66, "tensile_surface_stress_averaged_over_directions_N_per_m": 0.1, "outer_atoms_move_out_from_slab_middle_A": {"S": -0.03}}, "ground_state": {"method": "r²SCAN+rVV10", "program": "dft", "energy_above_hull_meV_per_atom": 0, "magnetic_order": "none"}, "notes_on_the_results": {"notes": ["The values leave out spin–orbit coupling, which takes the crystal's gap from 2.66 to 2.01 eV, and can move both band edges.", "The remaining notes are on the crystal's structure and ground state.", "The ground state's band edges weren't searched for again with spin–orbit coupling, so its gap with that may be too wide."]}, "run_times": {"this_property": ["The learned potential PET-OMat, first guess at the structure, which DFT may not use (44 atoms): 14 s on 4 vCPUs (Intel Xeon).", "The learned potential PET-OMat, screening and relaxations of candidate slabs, 4 runs: from 1.9 min (at most 128 atoms, 1 face) to 10 min (at most 128 atoms, 10 faces) on 16 vCPUs (AMD EPYC), summing to 25 min.", "r²SCAN+rVV10 relaxation in a fixed cell, 8 runs (4 k-points, cell with vacuum): from 38 s (44 atoms, 8 steps) to 2.4 min (132 atoms, 8 steps) on 16 vCPUs (AMD EPYC), summing to 10 min.", "r²SCAN+rVV10 single point, 15 runs: from 11 s (44 atoms, 18 k-points) to 68 s (132 atoms, 6 k-points, cell with vacuum) on 16 vCPUs, summing to 7.9 min.", "r²SCAN+rVV10 single point with band energies, 6 runs: from 10 s (44 atoms, 12 k-points, bands at 1 k-point) to 3.1 min (132 atoms, 6 k-points, bands at 14 k-points, cell with vacuum) on 16 vCPUs (AMD EPYC), summing to 10 min.", "HSE06 single point with band energies (44 atoms, 6 k-points, bands at 3 k-points): 35 s on 32 vCPUs (AMD EPYC).", "HSE06 single point, 4 runs (cell with vacuum): from 49 s (44 atoms, 4 k-points) to 2.6 min (88 atoms, 2 k-points) on 16 vCPUs (AMD EPYC), summing to 8.2 min.", "Together these used 17 vCPU-hours.", "These runs were for 4 cuts of its faces together."]}}